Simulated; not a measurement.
{"formula": "Ba2CaTaO6", "space_group": "C2/m", "property": "magnetic ordering temperature, exchange couplings and magnons", "method": {"name": "r²SCAN linear response, with a classical Monte Carlo", "program": "The DFT code and UppASD 6.0.2"}, "notes": ["These values belong to the calculated collinear order, which may well not be the real one, and another order would have others.", "The spins are turned slightly, with all the electrons free to relax, and the energy is mapped on E = −Σ J e·e over pairs of unit vectors, so a positive J favours parallel spins.", "The Curie–Weiss temperature is much rougher than an ordering temperature, and can have the wrong sign where couplings compete.", "A coupling's neighbours are the number of such pairs that an atom of its first site has, on average.", "An element's sites are numbered as they come in the structure.", "The values leave out spin–orbit coupling.", "The remaining notes are on the crystal's structure and ground state.", "r²SCAN can give a metal moments that are too large, or that the real one lacks, and can choose the wrong order."], "caution": "Some of these results are doubtful; see the notes after them.", "structure": {"cell": {"a": 10.407, "b": 5.999, "c": 6.043, "beta": 125.37}, "sites": [["Ba", "4i", 0.2496, 0, 0.7477], ["Ca", "2a", 0, 0, 0], ["Ta", "2d", 0, 0.5, 0.5], ["O", "4i", 0.2684, 0, 0.2213], ["O", "8j", 0.0246, 0.2668, 0.2938]], "relaxed_in": "r²SCAN", "starting_structure": "a calculated one from the Open Quantum Materials Database"}, "values": {"curie_temperature_K": 111, "mean_field_temperature_K": 153, "curie_weiss_temperature_K": 153, "model_keeps_the_order": true, "magnon_bandwidth_meV": 718, "spin_wave_stiffness_meV_Å2": 765, "exchange_stiffness_pJ_per_m": 2.0, "mean_spins_with_what_they_induce_μB": {"O1": 0.18, "O2": 0.16}, "chief_couplings": [{"pair": "O2–O2", "distance_Å": 2.8, "neighbours": 1, "J_meV": 4.43}, {"pair": "O2–O2", "distance_Å": 2.82, "neighbours": 1, "J_meV": 3.92}, {"pair": "O2–O2", "distance_Å": 3.2, "neighbours": 1, "J_meV": 2.78}, {"pair": "O2–O2", "distance_Å": 3.28, "neighbours": 1, "J_meV": 1.92}, {"pair": "O2–O2", "distance_Å": 3.97, "neighbours": 1, "J_meV": 4.65}, {"pair": "O2–O2", "distance_Å": 6.01, "neighbours": 10, "J_meV": {"from": 0.07, "to": 1.23}}, {"pair": "O1–O2", "distance_Å": 2.81, "neighbours": 4, "J_meV": 5.66}, {"pair": "O1–O2", "distance_Å": 3.24, "neighbours": 4, "J_meV": 2.07}, {"pair": "O1–O1", "distance_Å": 3.97, "neighbours": 1, "J_meV": 5.1}]}, "ground_state": {"method": "r²SCAN", "program": "dft", "energy_above_hull_meV_per_atom": 81, "magnetic_order": "ferromagnetic", "kind_of_order_is_decided_in_this_method": false}, "notes_on_the_results": {"notes": ["No d or f shell in it has a moment of over 0.25 μB, so the model takes the atoms with the largest moments for its spins. Such moments needn't act as rigid spins, so its temperatures may be far off.", "An oxide or a halide without a gap is often a false metal, whose couplings can be far from the real crystal's.", "In this calculation it is a metal.", "All of one atom's couplings add up to: O1 +41.6, O2 +38.6 meV. The model fades them out between 12 and 24 Å, and each sum is of the faded ones, though the chief couplings are given whole. Couplings that aren't listed change these sums markedly.", "In the model this order is stable against every small turn, so no spiral, canting or other order lies lower.", "Moments this small change their size as they turn, which the model leaves out, so the temperatures may be wrong by a factor of two or more.", "The magnons are from linear spin-wave theory without anisotropy. The higher magnons would be broadened by the electrons' spin flips. The model holds these small moments at a fixed size, so its magnons may be far off.", "The response is on a k-mesh of 600 points, with a smearing of 0.1 eV.", "A metal's distant couplings converge slowly. In our test on 142 metals of up to 16 atoms, by the force theorem, a k-mesh 1.5 times as fine, with the couplings faded out by 36 Å, changed the mean-field temperature by a median 1%. It changed those stiffnesses and magnon speeds that we would give as values by a median 3%, and one in ten by over 14%, and it reversed the order's stability against small turns in 9 of the metals.", "The remaining notes are on the crystal's structure and ground state.", "The crystal's carriers and moments are those of holes in its anions' p bands. A functional without exact exchange spreads such holes too far, and so can a hybrid on the same symmetric structure. A real crystal would probably trap them, on single anions or in bonds between two, and not be a magnetic metal."]}, "run_times": {"this_property": ["r²SCAN single point (10 atoms, 5×5×5 k-mesh, spin-polarised, light settings): 17 s on 4 vCPUs (AMD EPYC).", "r²SCAN single point with exchange couplings (10 atoms, 600 k-points, spin-polarised): 16 min on 8 vCPUs (Intel Xeon).", "UppASD, classical Heisenberg Monte Carlo temperature scan with the model's ground state and spin waves (6 spins and 6,790 couplings per cell, supercells of some thousands of spins): 4.4 min on 4 vCPUs (AMD EPYC).", "Together these used 2.5 vCPU-hours."]}}